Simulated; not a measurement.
{"formula": "RuGe", "space_group": "Pnma", "property": "relaxed structure and formation energy", "method": {"name": "r²SCAN", "program": "dft", "known_error": "On alloys and other crystals with few anions or none in our tests, it missed measured formation enthalpies by 0.05 eV per atom and volumes by 1.5% on average. Its competing phases and elements may have used any of our builds. Put on one zero, their energies agreed within 0.13 meV per atom in nine of ten, but about one magnetic run in fifty ended in another state."}, "notes": ["A learned potential took the relaxation's first steps, and DFT finished it. No distortion of lower symmetry was looked for, except any that an order of spins or orbitals brings, so the crystal may be unstable against one.", "The hull is built from a list of measured and predicted phases of these elements, in the same method. Most of those were relaxed by a learned potential and then loosely by DFT, which in a few left the potential's cell as it was.", "In our tests the cohesive energies of 22 transition metals missed by 0.4 eV per atom on average, and a compound carries its elements' errors in proportion.", "The states at the Fermi level are averaged over about 0.1 eV.", "The formation energy is relative to hcp Ru and diamond Ge."], "values": {"formation_energy_eV_per_atom": -0.216, "energy_above_hull_meV_per_atom": 56, "cohesive_energy_eV_per_atom": 5.3, "band_gap_eV": 0.0, "states_at_fermi_level_per_eV_per_atom": 0.75, "unenhanced_sommerfeld_coefficient_mJ_per_K2_per_mol_of_atoms": 1.77, "density_g_per_cm3": 9.81, "volume_Å3_per_atom": 14.7, "magnetic_order": "none", "dimensions_of_bonding": 3, "is_polar": false, "nearest_neighbours_Å": {"Ru–Ge": 2.5}, "neighbours": {"Ru": "6 Ge at 2.50 to 2.56 Å and 6 Ru (2 at 2.97, 2 at 3.04 and 2 at 3.07 Å)", "Ge": "6 Ru at 2.50 to 2.56 Å and 2 Ge at 2.82 Å"}, "lowest_mixture_of_other_formulas": [{"formula": "Ru2Ge3", "space_group": "Pbcn", "share_of_atoms": 0.833, "formation_energy_eV_per_atom": -0.326, "structure_is_from": "the Materials Project"}, {"formula": "Ru", "share_of_atoms": 0.167}], "energy_above_that_mixture_meV_per_atom": 56}, "measured": ["Measured on RuGe (B20 cubic, P213): band gap 0.15 eV (ceramic, electrical resistivity)."], "structure": {"cell": {"a": 5.929, "b": 3.074, "c": 6.455}, "sites": [["Ru", "4c", 0.0085, 0.25, 0.1968], ["Ge", "4c", 0.1901, 0.25, 0.5562]], "relaxed_in": "r²SCAN", "before_relaxation": {"source": "a calculated one from the Alexandria database", "space_group": "Pnma", "cell": {"a": 6, "b": 3.079, "c": 6.525}, "sites": [["Ru", "4c", 0.0084, 0.25, 0.1969], ["Ge", "4c", 0.1914, 0.25, 0.5548]]}}, "notes_on_the_results": {"notes": ["Another structure of this formula, one from the Materials Project in space group P2_13, lies 49 meV per atom below the crystal. That structure has a formation energy of −0.264 eV per atom and 14.3 Å³ per atom, and is listed with 8 atoms in its primitive cell. On its own mesh of k-points, that structure's gap is 0.2 eV in r²SCAN (a full calculation, which looks between those k-points, may find it up to 1 eV narrower, or closed). The Materials Project or the COD lists a sample in that space group.", "No lower state came from starting with parallel or opposed spins."]}, "run_times": {"relaxation_and_ground_state": ["The learned potential PET-MAD, first guess at the structure, which DFT may not use (8 atoms): 12 s on 4 vCPUs (AMD EPYC).", "r²SCAN single point, 9 runs (8 atoms): from 9 s (256 k-points, light settings) to 24 s (256 k-points, spin-polarised, light settings) on 4 vCPUs (AMD EPYC), summing to 2.7 min.", "r²SCAN single point, 2 runs (16 atoms, 128 k-points, spin-polarised, light settings): 8 to 10 s each on 16 vCPUs (AMD EPYC).", "r²SCAN relaxation (8 atoms, 350 k-points, 6 steps): 10 s on 16 vCPUs (AMD EPYC).", "r²SCAN single point with band energies (8 atoms, 400 k-points, bands at 318 k-points): 7 s on 16 vCPUs (AMD EPYC).", "Together these used 21 vCPU-minutes."]}}